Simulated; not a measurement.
{"formula": "Ba(N3)Cl", "space_group": "P2_1/m", "property": "quasiparticle band gap", "method": {"name": "G₀W₀ from r²SCAN, without phonons or spin–orbit coupling, but for the values that name the coupling", "program": "dft", "known_error": "In our tests on 11 crystals to which it gave over 7 eV, G₀W₀ from r²SCAN missed the measured band gap by 0.45 eV on average and by up to 0.9, and was too wide in all five oxides and too narrow in three of four fluorides."}, "notes": ["For the gap with spin–orbit coupling, each band edge is moved as the coupling moves it in r²SCAN.", "Excitons absorb light below this gap: in our calculations on halides by 0.1 eV in a network with a narrow gap, as in PbI₂, and by 0.5 to 2.3 eV where the gap is wide or the complexes are separate, as in NaCl, LiF and Cs₂TiBr₆.", "The DFT code gives the quasiparticle levels, and our own scripts extrapolate them in plane waves and k-points and interpolate them onto a denser mesh of k-points.", "Coordinates of k are in the reciprocal axes of the conventional cell.", "The remaining notes are on the crystal's structure and ground state.", "r²SCAN makes azides too stable beside N₂. So an azide can seem stable though the real one would release energy by giving off N₂."], "caution": "Some of these results are doubtful; see the notes after them.", "structure": {"cell": {"a": 5.6, "b": 4.519, "c": 7.838, "beta": 101.45}, "sites": [["Ba", "2e", 0.1842, 0.25, 0.2625], ["N", "2e", 0.1388, 0.25, 0.8788], ["N", "2e", 0.3457, 0.25, 0.8669], ["N", "2e", 0.5507, 0.25, 0.8572], ["Cl", "2e", 0.7373, 0.25, 0.4467]], "relaxed_in": "r²SCAN", "starting_structure": "a calculated one from the Materials Project"}, "values": {"band_gap_eV": 7.07, "gap_type": "indirect", "valence_top_at": "zone-boundary point k = (0.5, 0, −0.5)", "conduction_bottom_at": "zone-boundary point k = (0, 0, 0.5)", "least_direct_gap_eV": 7.23, "least_direct_gap_at": "near k = (0.04, 0, −0.46)", "numerical_error_eV": 0.07, "quasiparticle_weight_at_valence_top": 0.79, "quasiparticle_weight_at_conduction_bottom": 0.83, "gap_between_the_same_states_in_r²SCAN_eV": 4.55, "gap_between_the_same_states_with_bare_exchange_eV": 12.1, "band_gap_with_spin_orbit_eV": 7.06, "least_direct_gap_with_spin_orbit_eV": 7.23}, "ground_state": {"method": "r²SCAN", "program": "dft", "energy_above_hull_meV_per_atom": 20, "band_gap_eV": 4.53, "magnetic_order": "none"}, "notes_on_the_results": {"notes": ["In r²SCAN the valence-band top is at the zone-boundary point k = (0.5, 0, 0), where G₀W₀'s band is too near its own top to tell which is higher.", "On 32 k-points, with the screening and the empty bands cut off at 100 eV, G₀W₀'s gap is an unconverged 6.80 eV. Extrapolating the mesh, from 16 and 32 points, changes that by −0.01 eV. Extrapolating the basis, by runs with harder PAW files and cutoffs of up to 260 eV on a coarser mesh, and by a remainder that is fitted to higher cutoffs in small cells, changes it by +0.28 eV. The numerical error is about ±0.07 eV, mostly from the basis.", "Spin–orbit coupling changes r²SCAN's gap by under 0.02 eV."]}, "run_times": {"this_property": ["G₀W₀@r²SCAN quasiparticle energies with their ground state, 5 runs (10 atoms): from 8 s (4 k-points, 473 bands, 100 eV screening cutoff) to 62 s (32 k-points, 473 bands, 100 eV screening cutoff) on 4 vCPUs (Intel Xeon), summing to 2.2 min.", "G₀W₀@r²SCAN quasiparticle energies with their ground state (10 atoms, 4 k-points, 1,883 bands, 260 eV screening cutoff): 34 s on 16 vCPUs (Intel Xeon).", "r²SCAN single point with band energies, 2 runs (10 atoms, 48 k-points): 7 s (bands at 10 k-points) and 7 s (bands at 1 k-point) on 4 vCPUs (Intel Xeon).", "r²SCAN+SOC single point with band energies (10 atoms, 48 k-points, with a search for the band edges over many further k-points): 12 s on 16 vCPUs (Intel Xeon).", "Together these used 22 vCPU-minutes."]}}